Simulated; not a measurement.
{"formula": "Sc11Ir4In9", "space_group": "Cmmm", "property": "electric field gradients and quadrupole couplings", "method": {"name": "r²SCAN", "program": "dft", "known_error": "These runs use the DFT code's usual PAW data, as the ground state did."}, "notes": ["The gradients are for atoms at rest. Vzz is the tensor's principal value of largest size. A coupling is the size of eQVzz/h, for the isotope's tabulated quadrupole moment Q (Stone, IAEA, INDC(NDS)-0833, 2021). A site's number counts its element's sites in the structure's order.", "Spin–orbit coupling is left out, which can move the gradients at and beside Ir and In. In our tests it moved some heavy elements' by next to nothing, and Bi's in Bi₂Se₃ by over half.", "The gradients are those of the magnetic state, whose order, uneven filling of the orbitals or slight distortion can give a site a gradient or an asymmetry that the structure's symmetry forbids. Where it makes a site's atoms differ, the largest is given. An NQR line leaves out the hyperfine field of that order, which would split it."], "caution": "The crystal's structure or ground state is in some doubt; see the notes after the results.", "values": {"sites": {"Sc1": {"Vzz_1e21_V_per_m2": -1.55, "asymmetry": 0.45, "isotope": "45Sc", "quadrupole_coupling_size_MHz": 8.23, "highest_NQR_line_MHz": 1.73}, "Sc2": {"Vzz_1e21_V_per_m2": 6.19, "asymmetry": 0.28, "isotope": "45Sc", "quadrupole_coupling_size_MHz": 32.9, "highest_NQR_line_MHz": 7.0}, "Sc3": {"Vzz_1e21_V_per_m2": -1.02, "asymmetry": 0.33, "isotope": "45Sc", "quadrupole_coupling_size_MHz": 5.41, "highest_NQR_line_MHz": 1.15}, "Sc4": {"Vzz_1e21_V_per_m2": 6.2, "asymmetry": 0.25, "isotope": "45Sc", "quadrupole_coupling_size_MHz": 33.0, "highest_NQR_line_MHz": 7.03}, "Sc5": {"Vzz_1e21_V_per_m2": 2.89, "asymmetry": 0.18, "isotope": "45Sc", "quadrupole_coupling_size_MHz": 15.4, "highest_NQR_line_MHz": 3.29}, "Ir": {"Vzz_1e21_V_per_m2": 27.1, "asymmetry": 0.8, "Vzz_axis": "along c", "isotope": "191Ir", "quadrupole_coupling_size_MHz": 535, "highest_NQR_line_MHz": 294}, "In1": {"Vzz_1e21_V_per_m2": 9.66, "asymmetry": 0.04, "isotope": "115In", "quadrupole_coupling_size_MHz": 180, "highest_NQR_line_MHz": 30.1}, "In2": {"Vzz_1e21_V_per_m2": -8.36, "asymmetry": 0.77, "isotope": "115In", "quadrupole_coupling_size_MHz": 156, "highest_NQR_line_MHz": 24.7}, "In3": {"Vzz_1e21_V_per_m2": -9.87, "asymmetry": 0.48, "isotope": "115In", "quadrupole_coupling_size_MHz": 184, "highest_NQR_line_MHz": 30.1}}}, "structure": {"cell": {"a": 14.153, "b": 21.196, "c": 3.31}, "sites": [["Sc", "2a", 0, 0, 0], ["Sc", "4g", 0.3122, 0, 0], ["Sc", "4i", 0, 0.1577, 0], ["Sc", "4i", 0, 0.3742, 0], ["Sc", "8p", 0.2441, 0.1708, 0], ["Ir", "8q", 0.1536, 0.3974, 0.5], ["In", "2c", 0.5, 0, 0.5], ["In", "8q", 0.1054, 0.2615, 0.5], ["In", "8q", 0.1454, 0.0717, 0.5]], "relaxed_in": "r²SCAN", "starting_structure": "a calculated one from the Alexandria database"}, "ground_state": {"method": "r²SCAN", "program": "dft", "energy_above_hull_meV_per_atom": 2, "magnetic_order": "ferromagnetic", "kind_of_order_is_decided_in_this_method": false}, "notes_on_the_results": {"notes": ["By Löwdin's projections in the DFT code, Ir's d orbitals hold 8.12 electrons, and dxy + dx²−y² − (dxz + dyz)/2 − dz² is +0.10, with z along the axis of Vzz. These counts move charge from anions to cations, so they compare only between sites with like neighbours, and to about 0.03 electron. A positive imbalance makes Vzz more positive, but uneven p orbitals, which aren't counted, often outweigh it.", "The gradient at Ir is less sure than the known error says.", "At Sc1, Sc2, Sc3, Sc4, Sc5, In1, In2 and In3, a coarser mesh of k-points may change the gradient by up to a quarter, or by 0.04 × 10²¹ V/m² where it is small.", "The remaining notes are on the crystal's structure and ground state.", "The magnetic order is undecided, since the lowest states are too close to rank with confidence. DFT often gives a metal weak moments that the real one lacks, so this one's may not be real."]}, "run_times": {"this_property": ["r²SCAN single point with electric field gradients (24 atoms, 390 k-points, spin-polarised): 2.8 min on 16 vCPUs (Intel Xeon).", "r²SCAN single point with electric field gradients on a coarser k-mesh as a check (24 atoms, 192 k-points, spin-polarised): 3.4 min on 16 vCPUs (Intel Xeon).", "r²SCAN single point (24 atoms, 192 k-points, spin-polarised): 90 s on 16 vCPUs (AMD EPYC).", "Together these used 2.0 vCPU-hours."]}}